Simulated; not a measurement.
{"formula": "Ce3Al", "space_group": "P6_3/mmc", "property": "a calculation that gave no result", "of": "the elastic constants, and the bulk, shear and Young's moduli, in a hybrid", "method": {"name": "small strains in a hybrid, starting from the crystal as relaxed in B3LYP", "program": "dft", "in_general": "The crystal is strained slightly along each independent direction, in the hybrid that relaxed it and its own magnetic order. Each cell's atoms are relaxed on a coarse k-mesh, and r²SCAN's change of stress on a fine one corrects for that, except in a magnetic or correlated insulator, or where a strain nearly closes r²SCAN's gap. The moduli are Hill's means at 0 K. The DFT code relaxes the crystal and each strained cell's atoms, and gives the stresses. Our own scripts combine them and fit the constants."}, "notes": ["Its times may leave out other runs that it had begun."], "structure": {"cell": {"a": 7.289, "c": 5.492}, "sites": [["Ce", "6h", 0.8192, 0.6384, 0.25], ["Al", "2c", "1/3", "2/3", 0.25]], "relaxed_in": "B3LYP", "starting_structure": "a measured one from the Crystallography Open Database"}, "notes_on_the_results": {"notes": ["The electrons did not reach self-consistency."]}, "run_times": {"this_calculation": ["r²SCAN relaxation in a fixed cell for the elastic constants, 3 runs (8 atoms, 1,300 k-points, spin-polarised): from 58 s (1 step) to 2.4 min (2 steps) on 16 vCPUs, summing to 4.7 min.", "r²SCAN relaxation in a fixed cell for the elastic constants, with its SCF unconverged, 4 runs (8 atoms, 1,300 k-points, spin-polarised): 9.6 to 20 min each on 16 vCPUs, summing to 59 min.", "Together these used 17 vCPU-hours."]}}